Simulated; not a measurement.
{"formula": "NbVO4", "space_group": "C2/m", "property": "magnetocrystalline anisotropy and orbital moments", "method": {"name": "r²SCAN with spin–orbit coupling, in the projected form, by second variation", "program": "dft", "known_error": "Our tests hardly cover such a crystal, and so don't give its error. r²SCAN has no unique form for spins that can tilt. On 60 random magnets with small cells, in the DFT code but with older PAW data and coarser k-meshes, the spin–orbit part in its multicollinear form, which we trust less, differed from the projected form's by a median of 21%, and had the other sign for 6. In the projected form, second variation came within 10% of self-consistent runs for 56 of the 58 of those that had both."}, "notes": ["In the calculated order, spins are opposed in half of the V–V pairs at 3.11 Å and in all at 3.83 Å. The real crystal's pattern can be another.", "The anisotropy is for 0 K, and includes the dipolar energy. We haven't tested the orbital moments against measurements.", "The remaining notes are on the crystal's structure and ground state.", "In our tests on oxides, the gap in r²SCAN with a U missed measured ones by 0.5 eV on average, and was about as often too wide as too narrow.", "r²SCAN+U can choose the wrong magnetic order, or give one to a crystal that really has none."], "caution": "Some of these results are doubtful; see the notes after them.", "values": {"anisotropy_constant_MJ_per_m3": 0.074, "anisotropy_energy_meV_per_magnetic_atom": 0.035, "easy_axis": "[−0.35 −0.10 1]", "hard_axis": "[0.67 0.11 1]", "direction_is_clear_of_the_known_error": false, "orbital_moments_μB": {"spins along [−0.35 −0.10 1]": {"Nb": -0.003, "V": -0.035}, "spins along [−0.02 1 0]": {"Nb": -0.003, "V": -0.04}}}, "structure": {"cell": {"a": 12.576, "b": 3.825, "c": 6.707, "beta": 107.75}, "sites": [["Nb", "4i", 0.1028, 0, 0.229], ["V", "4i", 0.1998, 0, 0.812], ["O", "4i", 0.0537, 0, 0.8631], ["O", "4i", 0.1398, 0, 0.5104], ["O", "4i", 0.2559, 0, 0.1423], ["O", "4i", 0.3646, 0, 0.7974]], "relaxed_in": "r²SCAN+U (U = 1 eV on V)", "starting_structure": "a calculated one from the Alexandria database"}, "ground_state": {"method": "r²SCAN+U", "program": "dft", "energy_above_hull_meV_per_atom": 0, "magnetic_order": "antiferromagnetic"}, "notes_on_the_results": {"notes": ["These values may be far off, even in sign, since it is an insulator whose V has 2 of one spin's d orbitals, and none of the other's, over 80% full.", "Spin–orbit coupling is added to the collinear state by second variation. In r²SCAN the spin moments within atomic spheres are Nb ±0.04, V ±1.44 μB. This calculation leaves out the U, so its moments and gap differ from the ground state's. Without spin–orbit coupling, and on a rough k-mesh, the gap is about 0.9 eV.", "The easiest direction comes out as [−0.35 −0.10 1]. Spins along [−0.02 1 0] cost 0.0354 meV per magnetic atom more, and along [0.67 0.11 1], the hardest, 0.1451. The barrier between the first two is K = 0.074 MJ/m³. K is less than semilocal functionals usually miss by in an insulator, so which direction is easier isn't settled. The order has less symmetry than the crystal, and this is for the domain whose spins are reversed by the shortest step along [110] and kept by that along [1 −1 0].", "In meV per magnetic atom, the energy along [−0.02 1 0] less that along [−0.35 −0.10 1] is made of +0.0236 from spin–orbit coupling in second variation and +0.0118 from the dipolar fields between the atoms (without a sample's shape). Half the change in each element's spin–orbit energy is Nb −0.0013, V +0.0247, O +0.0002. That splits what two elements cause together equally between them, and would add up to the first part if second order were exact.", "Orbital moments are means over a site's atoms, projected on orthogonalised (Löwdin) atomic orbitals, in second variation, and positive where parallel to the atom's spin.", "The dipolar part is summed over the spin density of the run without spin–orbit coupling. It leaves out each atom's field on itself, taking an atom to be all the points that lie nearest to it. With touching spheres as the atoms, it would be +0.0139 meV per magnetic atom, in place of +0.0118.", "In its projected form, r²SCAN sees the spin density only along the direction that is being tested, so a tilt of the spins away from that direction has no exchange field.", "The finest k-mesh has 384 points, with a smearing of 0.05 eV. The directions are compared by their free energies at that smearing. The PAW data and the cutoff, of 594 eV, are the defaults of the DFT code."]}, "run_times": {"this_property": ["r²SCAN single point, 2 runs (24 atoms, spin-polarised): 60 s (36 k-points) and 81 s (48 k-points) on 8 vCPUs (Intel Xeon).", "NumPy and SciPy, dipolar sum over the spin density: 26 s on 8 vCPUs (Intel Xeon).", "r²SCAN single point with force-theorem magnetic anisotropy, continued from the converged state (24 atoms, 48 k-points, 384-point k-mesh for the non-self-consistent bands, spin-polarised): 12 min on 8 vCPUs (Intel Xeon).", "Together these used 2.0 vCPU-hours."]}}